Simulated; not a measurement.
{"formula": "CoGa2IrO8", "space_group": "Cmmm", "property": "electric field gradients and quadrupole couplings", "method": {"name": "r²SCAN+U (U = 2.3 eV on Co)", "program": "dft", "known_error": "These runs use the DFT code's usual PAW data, as the ground state did."}, "notes": ["The gradients are for atoms at rest. Vzz is the tensor's principal value of largest size. A coupling is the size of eQVzz/h, for the isotope's tabulated quadrupole moment Q (Stone, IAEA, INDC(NDS)-0833, 2021). A site's number counts its element's sites in the structure's order.", "Spin–orbit coupling is left out, which can move the gradients at and beside Ir. In our tests it moved some heavy elements' by next to nothing, and Bi's in Bi₂Se₃ by over half.", "The gradients are those of the magnetic state, whose order, uneven filling of the orbitals or slight distortion can give a site a gradient or an asymmetry that the structure's symmetry forbids. Where it makes a site's atoms differ, the largest is given. An NQR line leaves out the hyperfine field of that order, which would split it.", "The gradient at Ir depends on how its open d shell is filled, which spin–orbit coupling, left out here, can change. In our tests on four salts of Fe with nearly degenerate d orbitals, the splittings were mostly 1.6 to 3 times too large.", "The remaining notes are on the crystal's structure and ground state.", "r²SCAN+U can choose the wrong magnetic order, or give one to a crystal that really has none."], "caution": "Some of these results are doubtful; see the notes after them.", "structure": {"cell": {"a": 6.202, "b": 6.411, "c": 5.959}, "sites": [["Co", "2a", 0, 0, 0], ["Ga", "4l", 0, 0.5, 0.2404], ["Ir", "2d", 0, 0, 0.5], ["O", "4g", 0.2941, 0, 0], ["O", "4h", 0.303, 0, 0.5], ["O", "8n", 0, 0.1878, 0.2456]], "relaxed_in": "r²SCAN+U (U = 2.3 eV on Co)", "starting_structure": "a calculated one from the Alexandria database"}, "values": {"sites": {"Co": {"Vzz_1e21_V_per_m2": 10.6, "asymmetry": 0.98, "isotope": "59Co", "quadrupole_coupling_size_MHz": 108, "highest_NQR_line_MHz": 20.7}, "Ga": {"Vzz_1e21_V_per_m2": 3.69, "asymmetry": 0.58, "isotope": "69Ga", "quadrupole_coupling_size_MHz": 15.3, "highest_NQR_line_MHz": 8.04}, "Ir": {"Vzz_1e21_V_per_m2": -36.8, "asymmetry": 0.37, "Vzz_axis": "along c", "isotope": "191Ir", "quadrupole_coupling_size_MHz": 725, "highest_NQR_line_MHz": 371}, "O1": {"Vzz_1e21_V_per_m2": 8.13, "asymmetry": 0.84, "isotope": "17O", "quadrupole_coupling_size_MHz": 5.03, "highest_NQR_line_MHz": 1.37}, "O2": {"Vzz_1e21_V_per_m2": 5.13, "asymmetry": 0.26, "isotope": "17O", "quadrupole_coupling_size_MHz": 3.17, "highest_NQR_line_MHz": 0.94}, "O3": {"Vzz_1e21_V_per_m2": -6.84, "asymmetry": 0.33, "isotope": "17O", "quadrupole_coupling_size_MHz": 4.24, "highest_NQR_line_MHz": 1.24}}}, "ground_state": {"method": "r²SCAN+U", "program": "dft", "energy_above_hull_meV_per_atom": 84, "magnetic_order": "antiferromagnetic"}, "notes_on_the_results": {"notes": ["By Löwdin's projections in the DFT code, Ir's d orbitals hold 6.64 electrons, and dxy + dx²−y² − (dxz + dyz)/2 − dz² is −0.25, with z along the axis of Vzz. These counts move charge from anions to cations, so they compare only between sites with like neighbours, and to about 0.03 electron. A positive imbalance makes Vzz more positive, but uneven p orbitals, which aren't counted, often outweigh it.", "The gradient at Ir is less sure than the known error says.", "At Co, Ga, O1, O2 and O3, a coarser mesh of k-points may change the gradient by up to a quarter, or by 0.04 × 10²¹ V/m² where it is small.", "Where the asymmetry is near 1, Vzz's sign and axis say little.", "The remaining notes are on the crystal's structure and ground state.", "The electrons with a U may settle in several states, and this is the lowest that a search found in this cell.", "The crystal comes out as a metal with its U, which suits insulators: a U favours moments, and an order of charges or orbitals that would open a gap can be missed."]}, "run_times": {"this_property": ["r²SCAN+U single point with electric field gradients (24 atoms, 784 k-points, spin-polarised): 1.8 min on 16 vCPUs (Intel Xeon).", "r²SCAN+U single point with electric field gradients on a coarser k-mesh as a check (24 atoms, 360 k-points, spin-polarised): 29 s on 16 vCPUs (Intel Xeon).", "r²SCAN+U single point (24 atoms, 360 k-points, spin-polarised): 55 s on 16 vCPUs (AMD EPYC).", "Together these used 51 vCPU-minutes."]}}